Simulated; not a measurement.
{"formula": "Ta7Ir6", "space_group": "R-3m", "property": "optical response and colour of a metal", "method": {"name": "r²SCAN", "program": "dft", "known_error": "In our tests on 21 metals, its reflectance near 633 nm missed the measured one by 4 percentage points in the median, but by 19 to 28 in copper, TiN and AuAl₂, and in an earlier test by 38 in VN."}, "notes": ["The spectrum is that of independent particles, without local fields or spin–orbit coupling. The free electrons' damping isn't calculated, but taken as 0.1 eV. The transitions between bands are smeared by 0.1 eV, and their lifetimes, which would smooth peaks and dips, are left out.", "A reflectance is a flat surface's at normal incidence, and the colour is that of its mirror reflection in daylight. They and ε are means over polarisations. The film is free-standing and has that mean ε, and the sunlight is AM1.5G. The sphere is far smaller than the wavelength, and a value for a range is a mean over photon energy.", "The lowest plasmon is taken as the first energy at which ε₁ rises through zero with an ε₂ under 2, or under 5 if that zero is sharp. The strongest peak of energy loss can lie far higher. Over 8 eV ε₁ often grazes zero, so the plasmon can be many eV wide, and another zero could have counted. Its energy hasn't been tested against measurement."], "caution": "The crystal's structure or ground state is in some doubt; see the notes after the results.", "structure": {"cell": {"a": 5.255, "c": 26.746}, "sites": [["Ta", "3a", 0, 0, 0], ["Ta", "6c", 0, 0, 0.1661], ["Ta", "6c", 0, 0, 0.3462], ["Ta", "6c", 0, 0, 0.4506], ["Ir", "18h", 0.1641, 0.8359, 0.7459]], "relaxed_in": "r²SCAN", "starting_structure": "a guess, made by putting other elements into another crystal's structure, and relaxing or resizing it with learned potentials"}, "values": {"unscreened_plasma_energy_of_free_electrons_eV": 2.8, "least_unscreened_plasma_energy_over_polarisations_eV": 2.4, "polarisation_of_plasmon_and_onset": "across c", "lowest_plasmon_eV": 16.21, "interband_onset_eV": null, "reflectance_percent": {"450 nm": 55, "550 nm": 55, "633 nm": 54, "650 nm": 54}, "permittivity_at_633_nm": {"ε1": 7.2, "ε2": 26}, "interband_ε2": {"0.5 eV": 106, "0.75 eV": 75, "1 eV": 43, "1.25 eV": 32, "1.5 eV": 30, "2 eV": 26, "3 eV": 22, "5 eV": 13}, "colour_CIELAB": {"L*": 79, "a*": 0, "b*": 1, "C*": 1}, "sunlight_absorbed_by_an_opaque_piece_percent": 40, "daylight_through_a_10_nm_film_percent": 17, "width_of_hyperbolic_range_eV": 0.0, "absorption_of_a_small_sphere_in_water_um2_per_um3": {"400 to 700 nm": 9.9, "700 to 1350 nm": 4.4}, "mean_interband_ε2_from_800_to_2500_nm": 53}, "ground_state": {"method": "r²SCAN", "program": "dft", "energy_above_hull_meV_per_atom": 60, "magnetic_order": "none"}, "notes_on_the_results": {"notes": ["The free electrons' plasma energy is 2.80 eV (3.0 across c and 2.4 along c). The plasmon is given for light polarised across c, where the crystal conducts best. That polarisation's ε₁ first rises through zero at 1.32 eV, but with an ε₂ of 32 that is too damped to count as a plasmon. The lowest zero that is sharp, or has little loss, is the plasmon at 16.21 eV.", "For light polarised across c, the ε₂ of the transitions between bands is already over 1 at 0.3 eV, the lowest energy that is looked at, so no onset is given. A clear window, in which it stays under 1 just above the plasmon, is looked for only where the plasmon lies under 5 eV.", "The absorption of a small sphere of it in water has no strong, clear peak between 0.5 and 5 eV, but rises to 41 μm² per μm³ by 5 eV. The sphere's plasmon needs ε₁ near −3.5 and a small ε₂.", "From 3.91 eV to 4.64 eV, ε₁ is negative for one polarisation and positive for another, and that is the widest of several such stretches. But to count as hyperbolic it has to be larger in size than ε₂ in both, and no such range is 0.05 eV wide. Within that stretch it comes nearest at 4.44 eV, where ε is −2.0 + 17i across c and 1.3 + 17i along c.", "The remaining notes are on the crystal's structure and ground state.", "Spin–orbit coupling takes the ground state's density of states at the Fermi level from 0.84 to 0.66 per eV per atom. So large a change may come from a sharp peak, and is then unreliable."]}, "run_times": {"this_property": ["r²SCAN single point with independent-particle optics (13 atoms, 256 k-points, 227 bands, k·p interpolation between the k-points): 3.5 min on 4 vCPUs (Intel Xeon)."]}}